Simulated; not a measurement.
{"formula": "YMg2Pd", "space_group": "Cmcm", "property": "surface energy and work function", "of": {"face": "(0 1 0)", "termination": "Y, with 2 Mg at 0.92 Å beneath it as cut"}, "method": {"name": "r²SCAN on a slab", "program": "dft", "known_error": "In our r²SCAN tests, work functions were 0.2 eV too low on average and up to 0.7 (37 faces of 16 crystals), and five elements' mean surface energies within 21% of measurement; compounds' are untested."}, "notes": ["The surface stress is rough: in our test on one face of a metal, it went from 0.8 to 1.9 N/m with the mesh and the thickness.", "The cut breaks 23.1 Y–Mg (3.40 Å), 5.8 Mg–Mg (3.17 Å) and 5.8 Y–Pd (2.95 Å) bonds per nm², for the two new faces together.", "The slab is bare and stoichiometric. A learned potential (PET-OMat) chose its cut and starting positions, from which r²SCAN relaxed it. A reconstruction may have been missed, and no other thickness was tried."], "values": {"surface_energy_J_per_m2": 1.02, "work_function_eV": 3.0, "tensile_surface_stress_averaged_over_directions_N_per_m": 0.7, "outer_atoms_move_out_from_slab_middle_A": {"Y": -0.11}}, "structure": {"cell": {"a": 4.186, "b": 10.139, "c": 8.288}, "sites": [["Y", "4c", 0, 0.0593, 0.25], ["Mg", "8f", 0, 0.35, 0.0537], ["Pd", "4c", 0, 0.7687, 0.25]], "relaxed_in": "r²SCAN", "starting_structure": "a calculated one from the Open Quantum Materials Database", "slab": {"atoms": 24, "thickness_A": 15.2, "surface_cell": {"a": 4.19, "b": 8.29, "gamma": 90.0}}}, "ground_state": {"method": "r²SCAN", "program": "dft", "energy_above_hull_meV_per_atom": 0, "magnetic_order": "none"}, "run_times": {"this_property": ["The learned potential PET-OMat, first guess at the structure, which DFT may not use (8 atoms): 7 s on 4 vCPUs (Intel Xeon).", "The learned potential PET-OMat, screening and relaxations of candidate slabs, 3 runs (at most 112 atoms): from 21 s (1 face) to 2.7 min (13 faces) on 16 vCPUs, summing to 3.5 min.", "r²SCAN relaxation in a fixed cell, 3 runs (cell with vacuum, 4 steps): from 17 s (16 atoms, 81 k-points) to 57 s (48 atoms, 20 k-points) on 16 vCPUs (AMD EPYC), summing to 98 s.", "r²SCAN single point, 6 runs: from 13 s (8 atoms, 1,352 k-points) to 50 s (48 atoms, 42 k-points, cell with vacuum) on 16 vCPUs (AMD EPYC), summing to 2.9 min.", "Together these used 2.1 vCPU-hours.", "These runs were for 3 cuts of its faces together."]}}